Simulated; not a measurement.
{"property": "migration barrier of a dopant or an impurity", "host": "Si", "host_structure": "diamond-cubic", "guest": "Mg", "defect": "interstitial Mg", "charge": 2, "unpaired_electrons": 0, "choice_of_charge": "Only this charge was tried. It needn't be the stable one at a given Fermi level.", "definition": "The highest point of the lowest path that was found on which the guest can travel without end in at least one direction, counted from the defect's lowest form (a form is a relaxed local minimum), at a fixed charge and spin. As for diffusion in equilibrium, the path needn't pass through that form, though a guest that starts there has to get out of it first. The guest may take a host atom's site while that atom stays beside it (within 3.3 Å for the lowest form, unless the path has a lower one, and about 4.7 Å on the way, or 0.3 Å more in the larger cell). It leaves out the energy to form the defect, and any trapping at others.", "method": "Plane-wave PAW DFT in our DFT code, on the host's r²SCAN lattice, with the supercell fixed and all atoms free. Forms were relaxed from many starts and joined by climbing-image elastic bands, in r²SCAN at 420 eV, in 64 sites with 2×2×2 k-points. The search then went on from its low forms and hops in 216 sites with one mean-value k-point. In all it took 30 relaxations and 9 bands in r²SCAN. r²SCAN's barrier is from single points on the deciding structures, at 520 eV with 2×2×2 k-points. HSE06's adds to each of those the change from r²SCAN to HSE06 in the 64-site cell, where both relaxed the forms and the bands. HSE06 had no search of its own. The barrier has no spin polarisation. Single points at 420 eV, with the searches' k-points, then tested the lowest form and the highest saddle against r²SCAN's triplet and, if that lay under 2.5 eV above, against a start with opposite spins. Warnings about magnetism can come from those. A charged cell has a uniform background, and no correction, which would nearly cancel in a barrier. There is no zero-point, thermal, spin–orbit or added dispersion term.", "known_errors": "Against measured barriers of interstitials, r²SCAN missed 13 in covalent semiconductors, mostly silicon, by 0.11 eV on average (at worst 0.75 too low); 5 of H, Li and He in TiO₂, SnO₂ and In₂O₃ by 0.42 eV on average (at worst 1.15 too low); and 10 loosely measured ones, most in nitrides, by 0.43 eV on average (at worst 1.15 too low). HSE06 did about as well. None was of a halogen or in HfO₂, ZrO₂ or Al₂O₃, and a measured barrier can include trapping or be along a harder direction. The search can miss a lower form or path. A second one, with other random starts and twice the effort, moved 3 of 97 barriers by over 0.1 eV. VASP, on the same structures, came within 0.02 eV of 18 r²SCAN barriers of closed-shell defects in hosts with a gap, on average, and 0.11 at worst.", "migration_barrier_eV": {"r2SCAN": 1.08, "HSE06": 1.07}, "r2SCAN_barrier_is_for_travel": "in all three dimensions", "directions": {"about": "These are r²SCAN's as relaxed, and those by extent count from form A. Directions and planes are in the conventional cell, and stand for their equivalents, which together may span more dimensions than one path does. All but the lowest had a lighter search, and so are upper bounds.", "r2SCAN_barriers_by_extent_of_travel_eV": {"in all three dimensions": 1.08}}, "path": {"about": "Structures and energies here are r²SCAN's as relaxed, before the final single points, and energies count from form A. A letter stands for all of a form's copies by symmetry, and a hop may be taken either way. Up to five of the lowest forms are listed, with those on the path. Other atoms than those named may lie well off their sites.", "forms": {"A": {"r2SCAN_energy_eV": 0.0, "is": "Mg between the sites. Nearest to the guest are 4 Si at 2.50 Å and 6 Si at 2.78 Å."}}, "hops": [{"hop": 1, "between": ["A", "A"], "largest_moves": "Mg by 2.4 Å", "r2SCAN_energies_along_it_eV": [0.0, 0.5, 1.08, 0.82, 0.21, 0.0], "is_the_highest": true}], "a_sequence_of_hops_that_repeats": [1], "at_the_highest_saddle": "Nearest to the guest are 6 Si at 2.46 Å."}, "r2SCAN_as_relaxed_by_sites_in_the_supercell_eV": {"64": 1.1, "216": 1.08, "64, for the larger cell's form and saddle": 1.1}, "structures": {"about": "The cells are the host's r²SCAN ones. The atoms are those within 4.5 Å of the guest, in Å from it, as r²SCAN relaxed them. The saddle needn't lie beside the lowest form.", "space_group": "Fd-3m (227)", "conventional_cell_ang": [[5.444, 0.0, 0.0], [0.0, 5.444, 0.0], [0.0, 0.0, 5.444]], "supercell_ang": [[0.0, -16.332, 0.0], [-16.332, 0.0, 0.0], [0.0, 0.0, -16.332]], "lowest_form": ["Mg 0.00 0.00 0.00", "Si 1.45 1.44 1.45", "Si -1.44 -1.45 1.45", "Si 1.45 -1.45 -1.44", "Si -1.45 1.45 -1.45", "Si 0.00 0.00 -2.78", "Si 0.00 2.78 0.00", "Si -2.78 0.00 0.00", "Si 2.78 0.00 0.00", "Si 0.00 0.00 2.78", "Si 0.00 -2.78 0.00"], "highest_saddle": ["Mg 0.00 0.00 0.00", "Si 0.75 2.22 -0.76", "Si 2.22 0.75 0.76", "Si -2.22 -0.75 -0.76", "Si -0.75 -2.22 0.76", "Si -0.76 0.76 -2.22", "Si 0.76 -0.76 2.22", "Si 2.02 -2.02 -2.02", "Si -2.02 2.02 2.02", "Si 0.68 -0.67 -3.43", "Si -0.67 0.67 3.43", "Si 3.43 -0.68 -0.67", "Si 0.68 -3.43 -0.67", "Si -3.43 0.68 0.67", "Si -0.68 3.43 0.67"]}, "warnings_in_any_run_including_those_set_aside": {"cutoff_below_recommended": "The cutoff of 420 eV is below the recommended 500 eV.", "lost_moment": "An atom or the cell lost its initial magnetic moment."}, "run_times": ["a first look at one charge, with several r²SCAN relaxations side by side, in our DFT code (65 atoms): 116 s on 16 vCPUs (AMD EPYC).", "a stretch of the search, which is many r²SCAN relaxations and elastic bands, in our DFT code, 2 runs (65 to 217 atoms): 766 to 787 s each on 16 vCPUs (AMD EPYC).", "r²SCAN single point, in our DFT code, 2 runs (65 atoms): 31 to 32 s each on 16 vCPUs (AMD EPYC).", "r²SCAN single point, at the higher cutoff and on the finer mesh, in our DFT code, 2 runs (217 atoms): 151 to 163 s each on 16 vCPUs (AMD EPYC).", "relaxations in r²SCAN and then in HSE06, in our DFT code (65 atoms): 79 s on 16 vCPUs (AMD EPYC).", "elastic bands in r²SCAN and then in HSE06, with their ends' relaxations, in our DFT code (65 atoms): 313 s on 16 vCPUs (AMD EPYC).", "HSE06 single point, in our DFT code (65 atoms): 89 s on 16 vCPUs (AMD EPYC).", "r²SCAN single points that test a closed shell against spin-polarised states, in our DFT code (217 atoms): 440 s on 16 vCPUs (AMD EPYC).", "r²SCAN and HSE06 single points that test a closed shell against spin-polarised states, in our DFT code, 2 runs (65 atoms): 464 to 509 s each on 16 vCPUs (AMD EPYC)."]}